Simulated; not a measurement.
{"formula": "CaMg(CO3)2", "space_group": "R-3", "property": "the electronic and static permittivities, Born charges and optical vibrations at Γ", "method": {"name": "the dielectric response, starting from the crystal as relaxed in r²SCAN+D3", "program": "our DFT code", "run_in": "r²SCAN+D3", "as_run": ["Our DFT code calculated the response to a field and the vibrations at Γ by perturbation theory in r²SCAN+D3, for the relaxed crystal."], "by_quantity": ["birefringence: r²SCAN+D3, of the electrons alone, at long wavelengths; in size", "refractive index: r²SCAN+D3, of the electrons alone, at long wavelengths"], "in_general": "Perturbation theory gives the electronic permittivity and, except in most magnets, the Born charges. Where it can't take the ground state's functional, another stands in. Harmonic vibrations give the ions' part. Against measurements, r²SCAN's electronic permittivity was typically 5% off (HSE06's 2%), at worst 31% high or 66% low, and the top frequency 3%. Across 120 crystals, r²SCAN's static permittivity was typically 4% off below 20, and 21% above. Our DFT code gives the electrons' response and force constants. A repeat uses VASP. Our own scripts take slopes where runs give only forces or Berry phases, impose symmetry and sum rules, find the modes, and apply Gonze and Lee's formulas."}, "notes": ["Our DFT code calculated the response to a field and the vibrations at Γ by perturbation theory in r²SCAN+D3, for the relaxed crystal."], "values": {"electronic_permittivity": 2.67, "static_permittivity": 7.4, "refractive_index": 1.633, "birefringence": 0.172, "lowest_optical_vibration_at_Γ_in_cm⁻¹": 152, "highest_vibration_at_Γ_without_the_longitudinal_shift_in_cm⁻¹": 1458, "highest_vibration_at_Γ_with_the_longitudinal_shift_in_cm⁻¹": 1590}, "structure": {"cell": {"a": 4.799, "c": 15.837}, "sites": [["Ca", "3a", 0, 0, 0], ["Mg", "3b", 0, 0, 0.5], ["C", "6c", 0, 0, 0.2427], ["O", "18f", 0.0344, 0.2831, 0.2438]], "relaxed_in": "r²SCAN+D3", "starting_structure": "a measured one from the Crystallography Open Database"}, "notes_on_the_results": {"notes": ["Electronic permittivity ε∞, with the ions held: 2.85 in the plane of a and b and 2.30 along c, with a mean of 2.67. Well below the gap and above the vibrations, the mean gives a refractive index of 1.633, and the birefringence is 0.172, with the lower index for a field along c.", "Born charges in e, as means over directions: Ca +2.45, Mg +2.25, C +2.22 (principal values +0.43, +3.12 and +3.12), O −1.52 (principal values −2.46, −1.29 and −0.83).", "Static permittivity, with the ions free and the cell held: 7.95 in the plane of a and b and 6.38 along c, with a mean of 7.43. Of the 4.76 that the ions add to the mean, 1.38 comes from the vibration at 152 cm⁻¹ (kinetic energy 61% O and 35% Ca), 1.14 from that at 365 cm⁻¹ (62% Mg and 32% O) and 0.90 from that at 152 cm⁻¹ (69% O and 26% Ca). The polar vibrations' mean frequency, weighted by what each adds and taken over inverse squares, is 201 cm⁻¹.", "Optical vibrations at Γ, without the longitudinal shift, run from 152 to 1458 cm⁻¹, and number 27. The lowest one's kinetic energy is 61% O and 35% Ca, and the highest one's 74% C and 26% O. With the field that a long polar wave brings, the highest frequency in any direction is 1590 cm⁻¹."]}, "run_times": {"this_calculation": ["Our DFT code, r²SCAN+D3 DFPT Γ-point phonons, permittivity and Born charges with their ground state (10 atoms, 98 k-points): 91 s on 16 vCPUs (Intel Xeon)."]}}